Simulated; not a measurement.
{"material": "amorphous SiO₂/largely crystalline HfO₂ with an oxide layer of 50% Tl and 50% Y", "family": "dipole layers between amorphous silica and largely crystalline hafnia", "design": {"dopant": "Y", "codopant": "Tl", "share": 50}, "added_cations_1e14_per_cm2": {"Tl": 3.63, "Y": 3.63}, "method": "Learned potentials made this structure. NEP89 quenched the two films, and PET-MAD relaxed them, and then, with every mass set to 25 u, melted the middle of the stack at 5000 K, held it at 3200 K for 4.5 ps, cooled it to 1400 K in 9 ps and then to 100 K, and relaxed it. r²SCAN at 500 eV (PAW, Γ point, dipole correction) then relaxed it for up to 12 steps, towards 0.12 eV/Å. Atoms tagged 0 stayed where the potentials put them, and those tagged 2 moved as one body. The undoped stacks' and crystalline oxides' values were calculated beforehand in the DFT code, with the same PAW files. A threshold shift is the vacuum step of a blank, which is the same stack with a layer of HfO₂, less this stack's.", "check_against_measurements": "This method missed its check: for six elements, differences between mean shifts were 0.32 V off, where 0.25 was allowed and predicting no change gives 0.44. That supports a large change's direction, and not its size. The other quantities are unchecked. No measured shift was compared for Tl. Measured with Y alone, in other stacks: −0.14 V for 0.1 nm of its oxide, and −0.22 V for 0.7 nm (Zheng et al., IEEE Transactions on Electron Devices, 2022).", "limits": "There is no silicon channel, gate metal or fixed charge, and the layer was put at the interface by hand. The potentials have no explicit long-range electrostatics. PET-MAD's energies favour large dipoles more than r²SCAN's do, so it probably exaggerates differences between layers. The slab's free faces can set its gap. The melt's height is fixed by an assumed volume for each oxide, which the added thickness mostly repeats.", "note": "This is one small glass. Its step scatters from glass to glass by 0.6 to 1.2 V, depending on the layer, so only the mean of many is a prediction. A state's shares are as the DFT code divides it among the atoms, and another division would give other shares.", "zero_of_the_shifts": "The blank only adds HfO₂ to HfO₂, which should shift nothing, yet its vacuum step lies 0.26 ± 0.05 V from that of the stack with no layer, for an unknown cause. So the zero of these shifts is unsure by about that much, and those from the blank were mostly more negative than the measured ones.", "threshold_shift_of_all_cells_V": {"mean": -0.823, "standard_error": 0.08, "cells": 124, "mean_from_the_stack_with_no_layer": -0.56}, "r2SCAN": {"vacuum_step_hafnia_less_silica_eV": -0.384, "slab_gap_eV": 3.348, "highest_filled_state_shares": {"O": 0.59, "Si": 0.0, "Hf": 0.02, "Tl": 0.36, "Y": 0.02}, "lowest_empty_state_shares": {"O": 0.44, "Si": 0.02, "Hf": 0.13, "Tl": 0.38, "Y": 0.02}, "threshold_shift_V": -1.439, "largest_force_left_eV_per_angstrom": 0.094, "dopants": {"Tl": {"effective_coordination_number": 3.29, "oxygen_bond_angstrom": 2.598, "share_of_its_oxygens_on_Si": 0.57, "share_of_its_oxygens_on_Hf": 0.5}, "Y": {"effective_coordination_number": 5.86, "oxygen_bond_angstrom": 2.274, "share_of_its_oxygens_on_Si": 0.26, "share_of_its_oxygens_on_Hf": 0.74}}, "Si_O_Si_bridges": 45, "oxygens_on_one_Si": 6, "O_O_bonds": 0}, "structure_from_the_learned_potentials": {"cell_angstrom": [10.5, 10.5, 29.0], "elements": "O O Si O O O O O O Si Si Si Si O O Si O Si O O O Si Si O O Si O O Si O O O O Si O Si Si O O Si O O O O O O O O Si O O O Si O O O O Si Si Si Si O Si Si O O O O O Si O O Hf O O Hf O Hf Hf O O O Hf Hf O O Hf O Hf O Hf O O O Hf O Hf O O O O O Hf O O O O O O O O O O O O O O O O Hf O O Hf Hf O O O Hf O O Hf Hf O O O Hf O O Hf Hf O Hf Hf Hf Tl O Tl O O Tl O Y O Tl Y Y O O Y O", "tags": "1100100101001000111011101110101010011110011010010110010101100001001110102121212121212111222222121111122122221112111121111112112222112222122121221111111111111111", "positions_angstrom": [[0.381, 2.507, 12.489], [4.354, 8.431, 9.784], [0.344, 5.976, 6.095], [9.718, 9.804, 5.284], [4.894, 2.61, 10.6], [4.152, 6.838, 7.782], [7.251, 0.693, 5.168], [9.38, 4.411, 10.465], [0.529, 8.757, 7.402], [6.981, 9.919, 11.281], [0.458, 9.596, 8.774], [3.5, 6.407, 6.355], [5.724, 5.602, 11.551], [6.832, 5.11, 6.645], [0.654, 3.058, 7.827], [5.507, 4.121, 6.514], [6.899, 10.332, 9.686], [9.468, 8.449, 10.972], [7.872, 5.862, 8.942], [6.113, 8.684, 7.788], [1.584, 2.433, 10.162], [5.656, 3.589, 9.543], [8.5, 5.764, 10.426], [4.323, 5.068, 5.898], [0.215, 8.863, 11.971], [1.674, 9.418, 11.435], [3.019, 6.4, 16.346], [5.189, 3.599, 8.022], [0.414, 2.075, 9.097], [5.562, 2.706, 5.642], [4.945, 6.954, 11.928], [8.28, 10.356, 7.371], [7.944, 2.979, 12.069], [6.818, 10.139, 8.054], [4.544, 0.043, 5.252], [1.719, 2.044, 11.736], [4.627, 2.932, 12.188], [5.479, 9.527, 11.811], [9.61, 9.248, 9.585], [5.759, 1.071, 5.805], [3.595, 9.379, 7.402], [6.916, 2.177, 16.181], [7.217, 3.191, 9.581], [9.48, 6.137, 7.025], [2.986, 2.861, 12.318], [8.721, 3.647, 7.375], [3.735, 7.748, 5.393], [1.653, 9.231, 9.822], [0.486, 8.895, 5.768], [9.503, 1.968, 9.889], [9.666, 6.853, 10.748], [1.92, 6.02, 6.573], [4.563, 8.34, 8.206], [9.25, 2.975, 14.58], [1.916, 9.595, 5.323], [5.151, 4.452, 12.532], [0.292, 7.362, 5.199], [4.443, 8.381, 11.381], [0.153, 3.399, 13.863], [8.717, 0.44, 5.9], [3.476, 9.358, 5.774], [0.119, 4.393, 5.616], [10.071, 3.192, 6.61], [8.481, 3.02, 10.6], [9.642, 1.796, 5.898], [0.574, 0.648, 8.398], [2.938, 8.574, 11.998], [1.906, 0.445, 11.888], [5.26, 1.979, 13.284], [8.234, 5.179, 7.512], [7.934, 8.57, 11.406], [5.866, 0.78, 7.401], [6.675, 5.894, 22.305], [8.137, 5.521, 18.083], [4.926, 7.008, 22.014], [6.606, 6.959, 18.609], [6.673, 4.521, 23.778], [4.889, 4.366, 19.758], [1.427, 3.231, 23.406], [4.931, 0.624, 18.148], [3.176, 4.522, 23.776], [5.0, 5.608, 18.222], [8.426, 8.481, 23.401], [3.066, 1.664, 18.36], [1.428, 9.736, 21.819], [8.142, 8.169, 17.981], [8.457, 4.296, 19.699], [10.17, 3.058, 20.115], [3.174, 5.894, 22.303], [3.175, 9.771, 23.777], [10.176, 0.648, 22.301], [10.176, 4.524, 23.778], [3.176, 2.081, 23.832], [6.676, 7.33, 23.83], [1.47, 9.424, 19.629], [1.427, 4.485, 21.822], [9.696, 6.24, 14.692], [10.093, 5.569, 20.069], [3.258, 3.136, 19.714], [5.016, 8.183, 18.088], [6.734, 0.386, 20.054], [8.424, 4.486, 21.823], [8.426, 3.23, 23.405], [10.172, 8.403, 19.697], [10.176, 2.082, 23.83], [3.175, 7.33, 23.828], [4.926, 1.759, 22.015], [10.176, 7.333, 23.829], [8.668, 2.904, 18.122], [5.348, 5.11, 10.058], [10.265, 5.153, 16.202], [8.424, 9.735, 21.817], [6.446, 3.136, 19.298], [10.155, 0.366, 20.198], [1.395, 0.426, 18.187], [3.228, 8.389, 19.882], [8.425, 7.01, 22.014], [3.195, 5.657, 20.172], [7.885, 5.776, 14.958], [6.812, 1.552, 18.1], [6.663, 8.338, 20.067], [6.702, 5.588, 20.219], [10.214, 1.649, 18.665], [6.675, 0.645, 22.305], [1.238, 2.95, 18.11], [3.2, 0.394, 20.133], [10.175, 9.774, 23.771], [1.427, 8.481, 23.402], [4.925, 9.732, 21.82], [1.427, 1.762, 22.015], [8.416, 9.462, 19.672], [1.369, 4.282, 19.754], [4.927, 4.483, 21.82], [6.676, 2.08, 23.831], [6.676, 9.772, 23.776], [4.926, 8.478, 23.404], [1.541, 5.575, 18.275], [8.425, 1.761, 22.014], [3.175, 0.645, 22.306], [3.241, 6.92, 18.312], [1.425, 7.01, 22.013], [4.926, 9.596, 19.659], [10.175, 5.896, 22.306], [4.927, 3.23, 23.403], [3.393, 1.253, 14.906], [1.424, 3.121, 14.796], [1.476, 5.376, 11.104], [7.336, 5.834, 11.552], [10.081, 7.876, 15.724], [8.154, 9.329, 15.812], [8.544, 0.363, 18.107], [8.191, 4.063, 16.283], [1.618, 8.198, 17.959], [2.155, 8.463, 15.452], [7.395, 1.871, 13.772], [2.088, 4.387, 16.414], [3.591, 2.797, 16.834], [7.653, 0.368, 12.336], [10.191, 6.949, 17.971], [0.154, 4.99, 13.364]]}, "structure_after_r2SCAN": {"cell_angstrom": [10.5, 10.5, 29.0], "elements": "O O Si O O O O O O Si Si Si Si O O Si O Si O O O Si Si O O Si O O Si O O O O Si O Si Si O O Si O O O O O O O O Si O O O Si O O O O Si Si Si Si O Si Si O O O O O Si O O Hf O O Hf O Hf Hf O O O Hf Hf O O Hf O Hf O Hf O O O Hf O Hf O O O O O Hf O O O O O O O O O O O O O O O O Hf O O Hf Hf O O O Hf O O Hf Hf O O O Hf O O Hf Hf O Hf Hf Hf Tl O Tl O O Tl O Y O Tl Y Y O O Y O", "tags": "1100100101001000111011101110101010011110011010010110010101100001001110102121212121212111222222121111122122221112111121111112112222112222122121221111111111111111", "positions_angstrom": [[0.434, 2.572, 12.518], [4.351, 8.44, 9.778], [0.344, 5.976, 6.095], [9.718, 9.804, 5.284], [4.937, 2.61, 10.616], [4.152, 6.838, 7.782], [7.251, 0.693, 5.168], [9.392, 4.416, 10.462], [0.529, 8.757, 7.402], [6.982, 9.934, 11.28], [0.458, 9.596, 8.774], [3.5, 6.407, 6.355], [5.724, 5.612, 11.546], [6.832, 5.11, 6.645], [0.654, 3.058, 7.827], [5.507, 4.121, 6.514], [6.897, 10.336, 9.68], [9.46, 8.451, 10.971], [7.884, 5.867, 8.94], [6.113, 8.684, 7.788], [1.598, 2.413, 10.175], [5.671, 3.593, 9.547], [8.507, 5.763, 10.43], [4.323, 5.068, 5.898], [0.212, 8.858, 11.968], [1.668, 9.422, 11.439], [3.138, 6.43, 16.401], [5.189, 3.599, 8.022], [0.43, 2.076, 9.107], [5.562, 2.706, 5.642], [4.958, 6.973, 11.912], [8.28, 10.356, 7.371], [7.974, 2.997, 12.086], [6.818, 10.139, 8.054], [4.544, 0.043, 5.252], [1.744, 2.044, 11.756], [4.672, 2.931, 12.205], [5.477, 9.549, 11.803], [9.61, 9.238, 9.577], [5.759, 1.071, 5.805], [3.595, 9.379, 7.402], [7.016, 2.213, 16.228], [7.236, 3.204, 9.582], [9.48, 6.137, 7.025], [3.037, 2.822, 12.325], [8.721, 3.647, 7.375], [3.735, 7.748, 5.393], [1.651, 9.245, 9.824], [0.486, 8.895, 5.768], [9.517, 1.972, 9.896], [9.665, 6.858, 10.749], [1.92, 6.02, 6.573], [4.563, 8.34, 8.206], [9.312, 3.012, 14.611], [1.916, 9.595, 5.323], [5.144, 4.471, 12.534], [0.292, 7.362, 5.199], [4.447, 8.396, 11.377], [0.226, 3.435, 13.914], [8.717, 0.44, 5.9], [3.476, 9.358, 5.774], [0.119, 4.393, 5.616], [10.071, 3.192, 6.61], [8.498, 3.025, 10.611], [9.642, 1.796, 5.898], [0.574, 0.648, 8.398], [2.939, 8.583, 11.985], [1.87, 0.442, 11.912], [5.338, 2.004, 13.306], [8.234, 5.179, 7.512], [7.928, 8.58, 11.398], [5.866, 0.78, 7.401], [6.8, 5.932, 22.351], [8.243, 5.565, 18.13], [5.051, 7.046, 22.06], [6.724, 7.014, 18.658], [6.798, 4.56, 23.824], [5.016, 4.422, 19.811], [1.552, 3.269, 23.452], [5.047, 0.673, 18.194], [3.301, 4.56, 23.822], [5.12, 5.658, 18.269], [8.551, 8.519, 23.447], [3.183, 1.714, 18.407], [1.553, 9.774, 21.865], [8.263, 8.219, 18.03], [8.58, 4.35, 19.745], [10.291, 3.103, 20.165], [3.299, 5.932, 22.349], [3.3, 9.81, 23.823], [10.301, 0.686, 22.347], [10.3, 4.562, 23.824], [3.301, 2.119, 23.878], [6.801, 7.369, 23.876], [1.593, 9.478, 19.676], [1.552, 4.524, 21.868], [9.801, 6.29, 14.771], [10.213, 5.616, 20.093], [3.392, 3.188, 19.747], [5.132, 8.242, 18.138], [6.861, 0.435, 20.087], [8.549, 4.524, 21.869], [8.551, 3.268, 23.451], [10.294, 8.456, 19.738], [10.301, 2.121, 23.876], [3.3, 7.368, 23.874], [5.051, 1.797, 22.061], [10.301, 7.372, 23.875], [8.778, 2.951, 18.173], [5.357, 5.113, 10.051], [10.364, 5.19, 16.258], [8.549, 9.774, 21.863], [6.547, 3.188, 19.321], [10.278, 0.411, 20.241], [1.513, 0.474, 18.228], [3.35, 8.436, 19.935], [8.55, 7.048, 22.06], [3.317, 5.704, 20.215], [7.996, 5.857, 15.037], [6.928, 1.597, 18.147], [6.782, 8.384, 20.119], [6.823, 5.637, 20.262], [10.33, 1.699, 18.719], [6.8, 0.683, 22.351], [1.363, 2.996, 18.166], [3.317, 0.444, 20.172], [10.3, 9.812, 23.817], [1.552, 8.519, 23.448], [5.05, 9.77, 21.866], [1.552, 1.8, 22.06], [8.538, 9.507, 19.722], [1.495, 4.324, 19.801], [5.052, 4.522, 21.866], [6.801, 2.119, 23.877], [6.801, 9.81, 23.822], [5.051, 8.516, 23.45], [1.666, 5.616, 18.323], [8.55, 1.8, 22.06], [3.3, 0.683, 22.352], [3.36, 6.963, 18.367], [1.55, 7.049, 22.059], [5.043, 9.642, 19.705], [10.3, 5.934, 22.352], [5.052, 3.268, 23.449], [3.506, 1.254, 14.969], [1.501, 3.154, 14.835], [1.492, 5.392, 11.241], [7.338, 5.829, 11.546], [10.199, 7.918, 15.795], [8.329, 9.413, 15.893], [8.67, 0.408, 18.149], [8.262, 4.115, 16.337], [1.741, 8.249, 18.006], [2.262, 8.463, 15.504], [7.47, 1.87, 13.803], [2.203, 4.42, 16.459], [3.699, 2.824, 16.86], [7.672, 0.39, 12.316], [10.317, 6.995, 18.031], [0.224, 5.032, 13.422]]}, "run_times": ["melt and quench of 2 cells with the learned potential PET-MAD, 64 runs (160 atoms): 2,143 to 5,660 s each on 4 vCPUs (AMD EPYC, Intel Xeon).", "r²SCAN relaxation, 124 runs (160 atoms): 97 to 1,588 s each on 16 vCPUs (AMD EPYC, Intel Xeon).", "HSE06 single point, 4 runs (160 atoms): 531 to 1,010 s each on 16 vCPUs (AMD EPYC, Intel Xeon)."]}